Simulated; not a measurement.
{"formula": "Na2NiInO4", "space_group": "P2/m", "property": "relaxed structure and formation energy", "method": {"name": "r²SCAN+U (U = 2.4 eV on Ni)", "program": "dft", "known_error": "On oxides and halides with a U in our tests, it missed measured formation enthalpies by 0.03 eV per atom and volumes by 1% on average. Its competing phases and elements may have used any of our builds. Put on one zero, their energies agreed within 0.13 meV per atom in nine of ten, but about one magnetic run in fifty ended in another state."}, "notes": ["A learned potential took the relaxation's first steps, and DFT finished it. No distortion of lower symmetry was looked for, except any that an order of spins or orbitals brings, so the crystal may be unstable against one.", "The hull is built from a list of measured and predicted phases of these elements, in the same method. Most of those were relaxed by a learned potential and then loosely by DFT, which in a few left the potential's cell as it was.", "The energies of the metals with a U, and of O₂, F₂ and Cl₂, each have a shift that is fitted to measured formation enthalpies.", "The states at the Fermi level are averaged over about 0.1 eV.", "A label such as Na1 counts that element's sites, in the structure's order.", "The formation energy is relative to bcc Na, Ni's fitted energy, tetragonal In and O₂'s fitted energy.", "Our list of phases has no other structure of this formula, so none was compared.", "r²SCAN+U can choose the wrong magnetic order, or give one to a crystal that really has none."], "caution": "Some of these results are doubtful; see the notes after them.", "structure": {"cell": {"a": 5.297, "b": 3.156, "c": 5.609, "beta": 107.86}, "sites": [["Na", "1a", 0, 0, 0], ["Na", "1e", 0.5, 0.5, 0], ["Ni", "1f", 0, 0.5, 0.5], ["In", "1g", 0.5, 0, 0.5], ["O", "2m", 0.2251, 0, 0.7084], ["O", "2n", 0.235, 0.5, 0.2966]], "relaxed_in": "r²SCAN+U (U = 2.4 eV on Ni)", "before_relaxation": {"source": "a calculated one from the Alexandria database", "space_group": "P2/m", "cell": {"a": 5.531, "b": 3.12, "c": 5.789, "beta": 109.51}, "sites": [["Na", "1a", 0, 0, 0], ["Na", "1e", 0.5, 0.5, 0], ["Ni", "1f", 0, 0.5, 0.5], ["In", "1g", 0.5, 0, 0.5], ["O", "2m", 0.2086, 0, 0.6935], ["O", "2n", 0.2596, 0.5, 0.2791]]}}, "values": {"formation_energy_eV_per_atom": -1.591, "energy_above_hull_meV_per_atom": 65, "band_gap_eV": 0.0, "states_at_fermi_level_per_eV_per_atom": 0.12, "unenhanced_sommerfeld_coefficient_mJ_per_K2_per_mol_of_atoms": 0.29, "density_g_per_cm3": 5.27, "volume_Å3_per_atom": 11.16, "magnetic_order": "ferromagnetic", "kind_of_order_is_decided_in_this_method": false, "net_moment_μB_per_formula_unit": 1.0, "dimensions_of_bonding": 3, "is_polar": false, "nearest_neighbours_Å": {"Ni–O": 1.93, "In–O": 2.13, "Na–O": 2.3}, "neighbours": {"Na1": "6 O (2 at 2.30 and 4 at 2.35 Å) [NaO₆ octahedron, angles 77 to 103°]", "Na2": "6 O (4 at 2.41 and 2 at 2.48 Å) [NaO₆ octahedron, angles 82 to 98°]", "Ni": "6 O (2 at 1.93 and 4 at 2.10 Å) [NiO₆ octahedron, angles 83 to 97°]", "In": "6 O (2 at 2.13 and 4 at 2.19 Å) [InO₆ octahedron, angles 81 to 99°]", "O1": "2 Ni at 2.10 Å, 1 In at 2.13 Å and 3 Na (1 at 2.30 and 2 at 2.41 Å)", "O2": "1 Ni at 1.93 Å, 2 In at 2.19 Å and 3 Na (2 at 2.35 and 1 at 2.48 Å)"}, "shortest_distances_of_other_pairs_Å": {"Na–Na": 3.08, "Ni–In": 3.08, "Ni–Ni": 3.16, "In–In": 3.16, "Na–Ni": 3.21, "Na–In": 3.21}, "lowest_mixture_of_other_formulas": [{"formula": "NaInO2", "space_group": "R-3m", "share_of_atoms": 0.5, "formation_energy_eV_per_atom": -1.954, "structure_is_from": "the Materials Project"}, {"formula": "NaNiO2", "space_group": "C2/m", "share_of_atoms": 0.5, "formation_energy_eV_per_atom": -1.359, "structure_is_from": "the Materials Project"}], "energy_above_that_mixture_meV_per_atom": 65}, "notes_on_the_results": {"notes": ["Through its 6 O, Na1 shares edges with 6 Na, 4 Ni and 2 In, and corners with 6 In. Through its 6 O, Na2 shares edges with 6 Na, 2 Ni and 4 In, and corners with 6 Ni. Through its 6 O, Ni shares edges with 6 Na, 2 Ni and 4 In, and corners with 6 Na. Through its 6 O, In shares edges with 6 Na, 4 Ni and 2 In, and corners with 6 Na.", "The magnetic order is undecided, since the lowest states are too close to rank with confidence.", "Occupations of the d shells' natural orbitals, out of 1 for each spin, with U = 2.4 eV on Ni: Ni, majority 1.00 × 2, 0.99, 0.98, 0.69 and minority 1.00 × 3, 0.30, 0.21.", "The electrons with a U may settle in several states, and this is the lowest that a search found in this cell.", "It has no gap, as the valence and conduction bands overlap, by at least 0.28 eV.", "The crystal comes out as a metal with its U, which suits insulators: a U favours moments, and an order of charges or orbitals that would open a gap can be missed."]}, "run_times": {"relaxation_and_ground_state": ["The learned potential PET-OMat, first guess at the structure, which DFT may not use (8 atoms): 6 s on 4 vCPUs (AMD EPYC).", "r²SCAN+U single point, 15 runs (8 atoms): from 6 s (54 k-points, spin-polarised, light settings) to 22 s (240 k-points, spin-polarised, light settings) on 4 vCPUs (Intel Xeon), summing to 3.6 min.", "r²SCAN+U single point, 12 runs (spin-polarised): from 8 s (16 atoms, 105 k-points, light settings) to 36 s (8 atoms, 1,024 k-points) on 16 vCPUs (Intel Xeon), summing to 3.9 min.", "r²SCAN+U search for the lowest filling of the orbitals, 3 runs (8 atoms, 45 k-points, spin-polarised, light settings): 8 to 22 s each on 4 vCPUs (Intel Xeon), summing to 40 s.", "r²SCAN+U relaxation, 3 runs (spin-polarised): from 20 s (16 atoms, 105 k-points, 5 steps) to 57 s (8 atoms, 1,008 k-points, 5 steps) on 16 vCPUs (Intel Xeon), summing to 1.9 min.", "r²SCAN+U single point with band energies, 5 runs (8 atoms, 1,024 k-points, spin-polarised): from 19 s (bands at 27 k-points) to 39 s (bands at 673 k-points) on 16 vCPUs (Intel Xeon), summing to 2.4 min.", "Together these used 2.5 vCPU-hours."]}}